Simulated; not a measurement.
{"formula": "CaY6Se8", "space_group": "Fm-3m", "property": "Bader charges", "method": {"name": "r²SCAN+rVV10, with Bader's analysis of the density", "program": "our DFT code", "known_error": "In our tests on over 100 crystals, our DFT code's and VASP's mean charges of an element differed by 0.01 e in the median, and by about 0.3 e at most, in perchlorates, where our DFT code's match a calculation with all the electrons."}, "notes": ["Sites are numbered by element in the order of the structure's list, and are given only where an element's atoms differ by 0.05 e or more.", "A Bader charge is not an oxidation state: in a salt it's usually smaller, and in an alloy it also counts how the atoms share the space.", "Our own script averages the atoms' charges, and gives any maximum of the density on a bond between two like atoms of a non-metal or metalloid to those atoms.", "Electrons between the atoms, as in an electride, count as an atom's unless the density has a maximum there."], "values": {"mean_charges_e": {"Ca": 1.43, "Y": 1.78, "Se": -1.52}, "charges_of_unlike_sites_e": {"Se1": -1.66, "Se2": -1.47}, "mean_basin_volumes_Å3": {"Ca": 13.0, "Y": 15.8, "Se": 33.5}}, "structure": {"cell": {"a": 11.459}, "sites": [["Ca", "4a", 0, 0, 0], ["Y", "24d", 0, 0.25, 0.25], ["Se", "8c", 0.25, 0.25, 0.25], ["Se", "24e", 0.2537, 0, 0]], "relaxed_in": "r²SCAN+rVV10", "starting_structure": "a calculated one from the Alexandria database"}, "ground_state": {"method": "r²SCAN+rVV10", "program": "our DFT code", "energy_above_hull_meV_per_atom": 14, "magnetic_order": "none"}, "run_times": {"this_property": ["Our DFT code, r²SCAN+rVV10 single point with Bader charges (15 atoms, 6×6×6 k-mesh): 34 s on 4 vCPUs (AMD EPYC)."]}}